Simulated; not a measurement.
{"formula": "La2ScVO6", "space_group": "P2_1/c", "property": "magnetic ground state among collinear orders", "method": {"name": "r²SCAN+U (U = 1 eV on V)", "program": "dft", "known_error": "On oxides and halides with a U in our tests, it told rightly whether a magnet has a net moment or is an antiferromagnet in 158 of 184, missed measured ordered moments by 0.3 μB on average, and gave an order to 10 of 11 that really have none. Its competing phases and elements may have used one too. Put on one zero, their energies agreed within 0.13 meV per atom in nine of ten, but about one magnetic run in fifty ended in another state."}, "notes": ["The moments are spins alone, and a site's is that within a sphere whose radius is about 0.4 of its atom's shortest bond.", "In our tests on oxides, the gap in r²SCAN with a U missed measured ones by 0.5 eV on average, and was about as often too wide as too narrow."], "caution": "Some of these results are doubtful; see the notes after them.", "values": {"magnetic_order": "antiferromagnetic", "kind_of_order_is_decided_in_this_method": true, "net_moment_μB_per_formula_unit": 0.0, "site_moments_μB": {"V": [1.5, -1.5]}, "list_of_orders": [{"order": "the ground state's order (spins opposed in none of the V–V pairs at 5.59 Å and 4/5 at 5.66 Å)", "energy_meV_per_magnetic_atom": -6.1}, {"order": "spins opposed in all of the V–V pairs at 5.59 Å and 2/5 at 5.66 Å", "energy_meV_per_magnetic_atom": -3.6}, {"order": "spins opposed in none of the V–V pairs at 5.59 Å and 2/5 at 5.66 Å", "energy_meV_per_magnetic_atom": -3.2}, {"order": "spins opposed in none of the V–V pairs at 5.59 Å and 3/5 at 5.66 Å", "energy_meV_per_magnetic_atom": -2.6}, {"order": "parallel spins", "energy_meV_per_magnetic_atom": 0}]}, "structure": {"cell": {"a": 5.589, "b": 5.654, "c": 9.8, "beta": 124.58}, "sites": [["La", "4e", 0.2582, 0.0412, 0.7506], ["Sc", "2a", 0, 0, 0], ["V", "2d", 0.5, 0, 0.5], ["O", "4e", 0.1644, 0.0233, 0.2508], ["O", "4e", 0.2592, 0.7026, 0.0451], ["O", "4e", 0.3437, 0.2131, 0.0451]], "relaxed_in": "r²SCAN+U (U = 1 eV on V)", "starting_structure": "a calculated one from the Alexandria database"}, "ground_state": {"method": "r²SCAN+U", "program": "dft", "energy_above_hull_meV_per_atom": 5}, "notes_on_the_results": {"notes": ["By their coarse meshes of k-points, the list's energies can be several meV off.", "Spins are parallel out to 5.59 Å, and opposed in 4/5 of the V–V pairs at 5.66 Å and in none at 7.95 Å. The spins form alternating (001) layers, 4.0 Å apart.", "This is the lowest state found from nine collinear starts. The list's distances and energies, per V, are from rougher runs with fewer k-points, on the structure relaxed from parallel spins. With the full k-points, and relaxed only where that promised a gain, this state lies 6.1 meV per V below parallel spins. Relaxing this order promised next to no gain, so its structure is the one to which the parallel start relaxed. The list leaves out further states, from −2.1 up.", "The electrons with a U may settle in several states, and this is the lowest that a search found in this cell."]}}